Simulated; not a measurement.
{"formula": "Co2CuSnGe", "space_group": "Pmma", "property": "Mössbauer parameters", "of": {"nucleus": "119Sn"}, "method": {"name": "r²SCAN", "program": "dft", "known_error": "In our tests its isomer shifts missed 27 measured ones by 0.12 mm/s on average, and its splittings were typically a quarter off, and too large for tin(II)."}, "notes": ["The parameters are for atoms at rest. Velocities are for the γ ray of 23.87 keV. The splitting has the sign of eQVzz, for the excited level's tabulated quadrupole moment Q of −132 mb (Stone, IAEA, INDC(NDS)-0833, 2021).", "The hyperfine field rests on the calculated magnetic order, leaves out its orbital and dipolar parts, and isn't given as a value. At Sb in Pd₂MnSb it was 15% too large (Phys. Rev. C 13, OSTI 7362589).", "The isomer shift is against CaSnO₃ or SnO₂, from the density at the nucleus by a straight line that is fitted to the measured shifts of 27 sites. How well it ranks similar crystals hasn't been tested.", "Spin–orbit coupling is left out, which can move the gradients at and beside Sn. In our tests it moved some heavy elements' by next to nothing, and Bi's in Bi₂Se₃ by over half.", "The gradients are those of the magnetic state, whose order, uneven filling of the orbitals or slight distortion can give a site a gradient or an asymmetry that the structure's symmetry forbids.", "The remaining notes are on the crystal's structure and ground state.", "r²SCAN puts the magnetic metals Cr, Fe and Co too low in energy beside many of their compounds, so one that has been made can seem unstable, most of all where that element is among its competing phases. r²SCAN puts grey tin, the reference for Sn, about 0.1 eV per atom too far below white tin, the metal (against the real difference in Mehl et al., arXiv:2010.07168). So a metal's formation energy can be about 0.1 eV too high for each Sn atom, as our fit to measured intermetallics also finds, with a wide scatter. That changes its energy above the hull only where elemental Sn is a competing phase.", "r²SCAN can give a metal moments that are too large, or that the real one lacks, and can choose the wrong order."], "caution": "The crystal's structure or ground state is in some doubt; see the notes after the results.", "structure": {"cell": {"a": 4.987, "b": 4.136, "c": 6.741}, "sites": [["Co", "2a", 0, 0, 0], ["Co", "2e", 0.25, 0, 0.3611], ["Cu", "2d", 0, 0.5, 0.5], ["Sn", "2f", 0.25, 0.5, 0.1329], ["Ge", "2e", 0.25, 0, 0.7023]], "relaxed_in": "r²SCAN", "starting_structure": "a calculated one, made by putting other elements into a structure from the Materials Project or the Crystallography Open Database and relaxing it with the learned potential PET-OMat"}, "values": {"sites": {"Sn": {"isomer_shift_mm_per_s": 1.57, "quadrupole_splitting_mm_per_s": 1.58, "Vzz_1e21_V_per_m2": -18.6, "asymmetry": 0.38, "Vzz_axis": "along b", "contact_hyperfine_field_T": null}}}, "ground_state": {"method": "r²SCAN", "program": "dft", "energy_above_hull_meV_per_atom": 47, "magnetic_order": "ferromagnetic", "kind_of_order_is_decided_in_this_method": false}, "notes_on_the_results": {"notes": ["At Sn the calculation gives a contact hyperfine field of −5.0 T, counted as positive along the crystal's net spin moment.", "By Löwdin's projections, Sn's valence shell holds 1.41 s and 2.89 p electrons, of which the p orbital along the axis of Vzz holds 1.08 electrons, and the two across it 0.91 each on average. These counts move charge from anions to cations, so they compare only between sites with like neighbours, and to about 0.03 electron. In our tests an imbalance of under 0.2 electron followed the gradient poorly. In a few test crystals an s electron was worth about +3.6 mm/s of shift, and a p electron −0.4.", "The remaining notes are on the crystal's structure and ground state.", "The magnetic order is undecided, since the lowest states are too close to rank with confidence."]}, "run_times": {"this_property": ["r²SCAN single point with electric field gradients, 2 runs (10 atoms, spin-polarised): 51 s (1,386 k-points) and 2.3 min (2,808 k-points) on 16 vCPUs (AMD EPYC).", "r²SCAN single point (10 atoms, 672 k-points, spin-polarised): 68 s on 16 vCPUs (Intel Xeon).", "Together these used 69 vCPU-minutes."]}}